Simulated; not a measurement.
{"fragment": "CCCCC", "formula": "C5", "face": "Ir(111)", "about": "Part of a survey of atoms and small clusters of C, B, Si and P, some with N or O, which a precursor or co-reactant might leave in the thermal atomic layer deposition of Ir on itself. The slab was cut from the crystal at rev-vdW-DF2's lattice (a = 3.859 Å), and is 11.1 Å thick, with its lowest 67% of atoms held. In rev-vdW-DF2's tests of this slab with Cl, CO and an adatom, a finer k-mesh than the energies' moved an energy of adsorption by up to 0.02 eV (1.0%), a wider cell (where the site was the same) by 0.05 eV (2.3%), and more held layers by 0.06 eV (2.9%), where the percentages are of those energies' mean size.", "method": "Plane-wave PAW DFT. rev-vdW-DF2 made the structures and vibrations, from starts that learned potentials proposed, and r²SCAN+rVV10, optB88-vdW and RPBE are single points on those structures. optB88-vdW is close kin to rev-vdW-DF2, so their agreement shows little, and RPBE has no dispersion, so it binds large fragments too weakly. A star marks what is adsorbed. Each fragment is alone in its cell on a clean face, where a film that grows is crowded and rough. Energies are electronic, with no zero-point energy unless they say so. The slab is Ir96, with its lowest 64 atoms held, in a cell of 1.03 nm² by 27.5 Å, with a dipole correction. Its k-mesh is 2×2 shifted for structures and 3×3 shifted for energies, which are extrapolated from a Gaussian smearing of 0.2 eV. Each energy had a search for lower electronic states. rev-vdW-DF2's also tested for a magnet, and the other methods have spin only where it found one. Free molecules and solids were relaxed in rev-vdW-DF2 too, in cells and meshes of their own, and each method has one cutoff for them and the slab. Atoms count as bonded within 1.22 times the sum of their covalent radii plus 0.1 Å, and hollows of different stacking aren't told apart. Wavenumbers are with the slab held still, so by the reduced mass the stretch of a bond to one of its atoms is too low, by up to about half where that atom is much the lighter.", "search": "The learned potential PET-MAD relaxed 112 starts, which were made by docking it at random sites. It then tried 96 changes to the lowest. Another learned potential relaxed 144 more starts. DFT relaxed 5 of the proposed structures.", "known_errors": ["Against 9 binding energies of H, O and small molecules on Ru, Rh and Ir, derived from measurements, the mean absolute error was 0.33 eV (29% of the mean size) in rev-vdW-DF2, 0.49 (43%) in r²SCAN+rVV10, 0.33 (29%) in optB88-vdW and 0.29 (25%) in RPBE. In rev-vdW-DF2, all of them were too strong. RPBE's error is mostly that of NH₃ and two alkanes, which it binds too weakly or not at all. In rev-vdW-DF2, 7 differences between them of over 0.2 eV (0.61 on average) were 25% off, and 100% had the right sign. So rev-vdW-DF2 missed our pass mark (0.2 eV and 25%, with differences under 50% off and 85% right in sign). Trends between faces are barely tested. No measured case had a halogen, a precursor or a large ligand, or was on Mo or a compound.", "No measured case had B, Si, P, a bare cluster or a C–C scission, and the error in an energy of formation grows with each atom.", "A random 75 early fragments were searched again, about three times as hard and from another seed. In rev-vdW-DF2 that found a state over 0.1 eV lower (3% of a mean formation energy) in 6 of them, by at most 0.8 eV. The larger ones among them had had about 50 to 65 starts on PET-MAD, where later ones have 112."], "formation_energy_eV": {"reaction": "5 CH4(g) → CCCCC* + 10 H2(g)", "rev-vdW-DF2": 8.87, "r²SCAN+rVV10": 9.63, "optB88-vdW": 8.95, "RPBE": 10.39, "range": "1.52 eV, 16% of their mean size (0.76 eV without RPBE)", "signs": "agree"}, "formation_energy_per_atom_eV": {"rev-vdW-DF2": 1.77, "r²SCAN+rVV10": 1.93, "optB88-vdW": 1.79, "RPBE": 2.08}, "in_rev-vdW-DF2": {"bonded": "C to 3 Ir (×2); C to 1 Ir (×2)", "bonds_to_the_slab_Å": {"C1–Ir(s)": [2.0, 2.09, 2.13], "C2–Ir(s)": [2.44], "C4–Ir(s)": [2.29], "C5–Ir(s)": [1.99, 2.1, 2.17]}, "own_bonds_Å": {"C1–C2": 1.35, "C2–C3": 1.3, "C3–C4": 1.31, "C4–C5": 1.35}, "bader_charge_e": -0.81, "bader_charges_e": {"C1": -0.3, "C2": -0.14, "C3": 0.08, "C4": -0.15, "C5": -0.29}, "work_function_eV": {"clean": 5.75, "with_it": 5.61}, "d_band_centre_of_the_bonded_atoms_when_clean_eV": -2.13, "largest_move_of_a_slab_atom_Å": 0.14, "wavenumbers_cm-1": "91 199 241 284 304 305 338 369 401 459 475 987 1245 1652 1688", "poses_and_their_eV_above_it_on_the_structures_mesh": [["C to 3 Ir (×2); C to 1 Ir (×2)", 0.0], ["C to 3 Ir (×2); C to 1 Ir (×3)", 0.05], ["C to 3 Ir (×2); C to 1 Ir", 0.09], ["C to 3 Ir (×2); C to 2 Ir; C to 1 Ir (×2)", 0.11]], "structure_Å": "C1 0.00 0.00 1.36; C2 0.99 -0.01 2.29; C3 2.09 0.46 2.77; C4 3.19 0.90 2.21; C5 4.27 0.78 1.40; Ir(s) 1.43 -0.85 0.04; Ir(s) 0.04 1.62 0.04; Ir(s) -1.34 -0.82 0.12; Ir(s) 2.77 1.62 0.08; Ir(s) 4.19 -0.84 0.05; Ir(s) 5.57 1.57 0.13"}, "run_times": ["a search for a fragment's poses with the learned potential PET-MAD (101 atoms): 527 s on 16 vCPUs (AMD EPYC).", "relaxations with a learned potential, and not DFT (101 atoms): 20 s on one shared H100.", "rev-vdW-DF2 relaxation of a slab, 6 runs (96 to 101 atoms): 58 to 451 s each on 16 vCPUs (AMD EPYC, Intel Xeon).", "rev-vdW-DF2 single point on a slab, with a search for lower electronic states, 4 runs (96 to 101 atoms): 30 to 1,218 s each on 16 vCPUs (AMD EPYC, Intel Xeon).", "r²SCAN+rVV10 single point on a slab, with a search for lower electronic states, 2 runs (96 to 101 atoms): 206 to 721 s each on 16 vCPUs (AMD EPYC, Intel Xeon).", "optB88-vdW single point on a slab, with a search for lower electronic states, 2 runs (96 to 101 atoms): 52 to 98 s each on 16 vCPUs (AMD EPYC, Intel Xeon).", "RPBE single point on a slab, with a search for lower electronic states, 2 runs (96 to 101 atoms): 39 to 95 s each on 16 vCPUs (AMD EPYC).", "rev-vdW-DF2 force constants of an adsorbate by finite differences in the DFT code (101 atoms): 2,490 s on 16 vCPUs (Intel Xeon)."]}